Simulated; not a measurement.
{"formula": "HgZnS2", "space_group": "Pmc2_1", "property": "spontaneous polarisation and its reversal", "method": {"name": "r²SCAN, by the Berry phase along a path from a relaxed non-polar structure, at 0 K", "program": "The DFT code, with our own scripts for that structure, the path, the branch and the barrier", "known_error": "In our tests on 22 ferroelectric phases, the polarisation at 0 K was typically 28% from the one measured at finite temperature and usually too high, by half or more in all five with barriers under 5 meV per atom. At worst it was 6.6 times the measured one in SrBi₂Ta₂O₉ and 3.5 times in Sn₂P₂S₆, or 1.9 and 2.3 times other published values, which we took up only after seeing those misses. No measurement tests the barrier or the field."}, "notes": ["The polarisation is the change from the reference, a non-polar structure halfway to the reversed crystal, on the one branch that the Berry phase follows over 7 points of a path from there to the crystal, which are interpolated and not relaxed. It is the charge that this route carries, and one that moves other atoms, or turns whole molecules, can give another size or the opposite sign.", "The reference was relaxed with its symmetry held, and is given with its own axes, origin and order of sites.", "The shifts of the crystal's sites run from the reference to the crystal, and are measured from the mean of the S atoms.", "The reference is the top of the path. Another route could be easier.", "The ideal field comes from the path's steepest slope of the energy against the polarisation, with the whole crystal turning over at once. Real crystals switch at far lower fields, by moving the walls between domains, if they don't break down first.", "The search went on to far references, which take a large shear, or a shift of over 1.2 Å for some atom or 0.56 Å as a root mean square.", "Of four far references that were found, DFT was given only the one that a learned potential, PET-OMat, chose after relaxing each itself. No value here is the potential's.", "References were sought only in the crystal's primitive cell. An antipolar order that needs a larger cell wasn't tried, and could lie far lower, even below the crystal.", "Spin–orbit coupling, which the path leaves out, may narrow the gap along it, and if it closes the gap the polarisation doesn't hold.", "The tests that give the known error had no compound of Hg."], "caution": "The crystal's structure or ground state is in some doubt; see the notes after the results.", "values": {"spontaneous_polarisation_μC_per_cm2": 59.2, "switching_barrier_upper_bound_meV_per_atom": 148, "polar_well_depth_upper_bound_meV_per_atom": 148, "ideal_switching_field_upper_bound_MV_per_cm": 27.4, "its_components_along_the_axes_μC_per_cm2": {"c": 59.2}, "quanta_between_branches_μC_per_cm2": {"c": 58.3}, "shifts_along_the_polarisation_Å": {"Hg": 0.87, "Zn": 0.81, "S1": 0.14, "S2": -0.14}, "reference_band_gap_eV": 0.98, "reference_energy_above_the_crystal_meV_per_atom": 148, "reference_structure": {"space_group": "Pmma", "cell": {"a": 6.302, "b": 4.085, "c": 7.182}, "sites": [["Hg", "2e", 0.25, 0, 0.1563], ["Zn", "2f", 0.25, 0.5, 0.6642], ["S", "2e", 0.25, 0, 0.8129], ["S", "2f", 0.25, 0.5, 0.3495]]}}, "structure": {"cell": {"a": 3.951, "b": 6.954, "c": 6.565}, "sites": [["Hg", "2a", 0, 0.1729, 0], ["Zn", "2b", 0.5, 0.3378, 0.4914], ["S", "2a", 0, 0.1808, 0.3885], ["S", "2b", 0.5, 0.3565, 0.847]], "relaxed_in": "r²SCAN", "starting_structure": "a calculated one from the Alexandria database"}, "ground_state": {"method": "r²SCAN", "program": "dft", "energy_above_hull_meV_per_atom": 29, "magnetic_order": "none"}, "notes_on_the_results": {"notes": ["The path has a gap at every point that was calculated.", "A far one, in space group P-1, lies 238 meV per atom above the crystal. It gives no polarisation, since it has no gap, or one under 0.15 eV, in r²SCAN (whose gaps are usually too narrow).", "The remaining notes are on the crystal's structure and ground state.", "Without spin–orbit coupling, a narrow gap in r²SCAN of a compound of Sb, Te, Hg or Tl can be too wide as well as too narrow."]}, "run_times": {"this_property": ["r²SCAN relaxation (8 atoms, 108 k-points, 7 steps): 22 s on 4 vCPUs (AMD EPYC).", "r²SCAN relaxation, 3 runs (8 atoms): from 7 s (224 k-points, 2 steps) to 30 s (108 k-points, 15 steps) on 16 vCPUs (AMD EPYC), summing to 57 s.", "r²SCAN single point with band energies (8 atoms, 128 k-points, bands at 137 k-points): 8 s on 16 vCPUs (AMD EPYC).", "r²SCAN single point with band energies (8 atoms, 128 k-points, bands at 4 k-points): 9 s on 4 vCPUs (AMD EPYC).", "r²SCAN single point with Berry-phase polarisation, 7 runs (8 atoms, 462 k-points): 22 to 26 s each on 4 vCPUs (AMD EPYC), summing to 2.8 min.", "The learned potential PET-OMat, screening of polarisation-switching paths (8 atoms, 4 paths): 25 s on 4 vCPUs (AMD EPYC).", "r²SCAN single point (8 atoms, 520 k-points): 19 s on 16 vCPUs (AMD EPYC).", "Together these used 37 vCPU-minutes."]}}